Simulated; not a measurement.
{"formula": "MnRh6Cu", "space_group": "P4/mmm", "property": "relaxed structure and formation energy", "method": {"name": "r²SCAN", "program": "dft", "known_error": "On magnetic metals in our tests, it missed measured formation enthalpies by 0.08 eV per atom and volumes by 2% on average. Its competing phases and elements may have used any of our builds. Put on one zero, their energies agreed within 0.13 meV per atom in nine of ten, but about one magnetic run in fifty ended in another state."}, "notes": ["A learned potential took the relaxation's first steps, and DFT finished it. No distortion of lower symmetry was looked for, except any that an order of spins or orbitals brings, so the crystal may be unstable against one.", "The hull is built from a list of measured and predicted phases of these elements, in the same method. Most of those were relaxed by a learned potential and then loosely by DFT, which in a few left the potential's cell as it was.", "In our tests the cohesive energies of 22 transition metals missed by 0.4 eV per atom on average, and a compound carries its elements' errors in proportion.", "The states at the Fermi level are averaged over about 0.1 eV.", "A label such as Rh1 counts that element's sites, in the structure's order.", "The formation energy is relative to antiferromagnetic δ-Mn (lower in r²SCAN than its usual form), fcc Rh and fcc Cu.", "Our list of phases has no other structure of this formula, so none was compared.", "r²SCAN can give a metal moments that are too large, or that the real one lacks, and can choose the wrong order."], "structure": {"cell": {"a": 3.784, "c": 7.538}, "sites": [["Mn", "1a", 0, 0, 0], ["Rh", "1c", 0.5, 0.5, 0], ["Rh", "1d", 0.5, 0.5, 0.5], ["Rh", "4i", 0, 0.5, 0.2509], ["Cu", "1b", 0, 0, 0.5]], "relaxed_in": "r²SCAN", "before_relaxation": {"source": "a calculated one from the Alexandria database", "space_group": "P4/mmm", "cell": {"a": 3.813, "c": 7.617}, "sites": [["Mn", "1a", 0, 0, 0], ["Rh", "1c", 0.5, 0.5, 0], ["Rh", "1d", 0.5, 0.5, 0.5], ["Rh", "4i", 0, 0.5, 0.2471], ["Cu", "1b", 0, 0, 0.5]]}}, "values": {"formation_energy_eV_per_atom": -0.064, "energy_above_hull_meV_per_atom": 61, "cohesive_energy_eV_per_atom": 5.04, "band_gap_eV": 0.0, "states_at_fermi_level_per_eV_per_atom": 1.34, "unenhanced_sommerfeld_coefficient_mJ_per_K2_per_mol_of_atoms": 3.16, "density_g_per_cm3": 11.32, "volume_Å3_per_atom": 13.49, "magnetic_order": "antiferromagnetic", "kind_of_order_is_decided_in_this_method": true, "net_moment_μB_per_formula_unit": 0.0, "dimensions_of_bonding": 3, "is_polar": false, "nearest_neighbours_Å": {"Mn–Rh": 2.67, "Rh–Cu": 2.67, "Rh–Rh": 2.67}, "neighbours": {"Mn": "12 Rh (8 at 2.67 and 4 at 2.68 Å) [cuboctahedron]", "Rh1": "8 Rh at 2.67 Å and 4 Mn at 2.68 Å [cuboctahedron]", "Rh2": "8 Rh at 2.67 Å and 4 Cu at 2.68 Å [cuboctahedron]", "Rh3": "8 Rh (4 at 2.67 and 4 at 2.68 Å), 2 Cu at 2.67 Å and 2 Mn at 2.67 Å [cuboctahedron]", "Cu": "12 Rh (8 at 2.67 and 4 at 2.68 Å) [cuboctahedron]"}, "shortest_distances_of_other_pairs_Å": {"Mn–Cu": 3.77, "Mn–Mn": 3.78, "Cu–Cu": 3.78}, "lowest_mixture_of_other_formulas": [{"formula": "MnRh7", "space_group": "Fm-3m", "share_of_atoms": 0.833, "formation_energy_eV_per_atom": -0.129, "structure_is_by_analogy": true}, {"formula": "Cu", "share_of_atoms": 0.125}, {"formula": "MnRh", "space_group": "Pm-3m", "share_of_atoms": 0.042, "formation_energy_eV_per_atom": -0.42, "structure_is_from": "the Materials Project"}], "energy_above_that_mixture_meV_per_atom": 61}, "run_times": {"relaxation_and_ground_state": ["The learned potential PET-OMat, first guess at the structure, which DFT may not use (8 atoms): 9 s on 4 vCPUs (AMD EPYC).", "r²SCAN single point, 6 runs (spin-polarised): from 12 s (8 atoms, 100 k-points) to 31 s (8 atoms, 810 k-points) on 4 vCPUs (AMD EPYC), summing to 2.0 min.", "r²SCAN single point, 5 runs (16 atoms, spin-polarised): from 9 s (243 k-points, light settings) to 14 s (216 k-points, light settings) on 16 vCPUs (AMD EPYC), summing to 62 s.", "r²SCAN relaxation, 3 runs (spin-polarised): from 14 s (8 atoms, 384 k-points, 6 steps) to 22 s (16 atoms, 200 k-points, 6 steps) on 16 vCPUs, summing to 52 s.", "r²SCAN single point with band energies (16 atoms, 392 k-points, bands at 99 k-points, spin-polarised): 32 s on 16 vCPUs (AMD EPYC).", "Together these used 48 vCPU-minutes."]}}